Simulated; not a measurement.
{"formula": "KBiP4O12", "space_group": "P2_1/c", "property": "refractive index and optical absorption", "method": {"name": "r²SCAN by independent particles, moved to HSE06's gap, without excitons, local fields, phonons or spin–orbit coupling", "program": "dft", "known_error": "In our tests on 54 crystals with direct gaps over 1.2 eV, it missed the refractive index measured below the gap by 3% on average, while Abbe numbers were about a quarter too high, and absorption near the edge was often only half the measured."}, "notes": ["If p, d or f levels of Bi form a band edge, spin–orbit coupling mixes them, which can brighten a weak or forbidden transition, though not one that parity forbids.", "The onsets share the error of HSE06's gap. In our tests on 56 compounds of Tl, Pb or Bi, HSE06 without spin–orbit coupling missed the measured gap by 0.5 eV on average, and was usually too wide.", "Coordinates of k are in the reciprocal axes of the conventional cell.", "The remaining notes are on the crystal's structure and ground state.", "With spin–orbit coupling a gap in r²SCAN is usually too narrow, so it needn't be nearer the real one than the gap without."], "caution": "Some of these results are doubtful; see the notes after them.", "structure": {"cell": {"a": 10.49, "b": 9.05, "c": 12.838, "beta": 126.09}, "sites": [["K", "4e", 0.2541, 0.0752, 0.0465], ["Bi", "4e", 0.3154, 0.7255, 0.8147], ["P", "4e", 0.017, 0.022, 0.2644], ["P", "4e", 0.1957, 0.6047, 0.0167], ["P", "4e", 0.3165, 0.1703, 0.3559], ["P", "4e", 0.3834, 0.0955, 0.7395], ["O", "4e", 0.0348, 0.5471, 0.8876], ["O", "4e", 0.0576, 0.5888, 0.7018], ["O", "4e", 0.1429, 0.5894, 0.3193], ["O", "4e", 0.147, 0.1512, 0.3281], ["O", "4e", 0.1567, 0.7103, 0.0832], ["O", "4e", 0.257, 0.0497, 0.5928], ["O", "4e", 0.271, 0.2051, 0.7505], ["O", "4e", 0.3052, 0.6506, 0.9848], ["O", "4e", 0.3618, 0.0351, 0.3182], ["O", "4e", 0.4202, 0.2352, 0.4875], ["O", "4e", 0.4303, 0.5339, 0.3269], ["O", "4e", 0.4892, 0.6853, 0.7474]], "relaxed_in": "r²SCAN", "starting_structure": "a measured one from the Crystallography Open Database"}, "values": {"refractive_index_at_long_wavelengths": 1.68, "electronic_permittivity": 2.81, "refractive_index_at_589_nm": 1.69, "refractive_index_at_589_nm_by_polarisation": {"at 49° from c": 1.68, "along b": 1.7, "at 12° from a": 1.7}, "birefringence_at_long_wavelengths": 0.014, "birefringence_at_589_nm": 0.016, "abbe_number": 53, "onset_of_direct_absorption_at_1_per_μm_eV": 6.62, "onset_above_band_gap_eV": 0.08, "onset_of_direct_absorption_at_10_per_μm_eV": 6.69, "direct_absorption_at_589_nm_per_μm": 0, "efficiency_of_an_ideal_solar_cell_0.5_μm_thick_by_direct_absorption_percent": 0.0}, "ground_state": {"method": "r²SCAN", "program": "dft", "energy_above_hull_meV_per_atom": 0, "magnetic_order": "none"}, "notes_on_the_results": {"notes": ["Every transition is moved up by 0.89 eV, which makes the least direct gap 6.61 eV, as in HSE06. The band gap in HSE06 is 6.54 eV, and without phonons nothing is absorbed between the two.", "The transition across r²SCAN's least direct gap, at a point near k = (0.12, 0, −0.45), is weak: its Kane energy 2|p|²/m is 0.10 eV, as a mean over polarisations. The first transition at that point whose mean Kane energy is 1 eV or more lies 0.31 eV higher. But absorption is strong just above that gap, so the transition across the least direct gap doesn't describe the edge.", "The polarisations' onsets lie close together: their spread, from where one reaches 1 per μm to where all do, is 0.05 eV.", "Up to 14 eV, the mean ε₂, smoothed by 0.1 eV, has peaks of 2.5 at 7.9 eV and 3.2 at 11.5 eV.", "Spin–orbit coupling, which is left out, narrows the least direct gap by 1.27 eV, and may move the onsets by as much.", "The remaining notes are on the crystal's structure and ground state.", "The ground state's band edges weren't searched for again with spin–orbit coupling, so its gap with that may be too wide.", "Without spin–orbit coupling, a wide gap in r²SCAN of an oxide of Bi is typically within about 10% of the measured edge of absorption."]}, "run_times": {"this_property": ["HSE06 single point with band energies (72 atoms, 6 k-points, bands at 8 k-points): 47 s on 32 vCPUs (AMD EPYC).", "r²SCAN single point with independent-particle optics (72 atoms, 3×3×3 k-mesh, 457 bands, k·p interpolation between the k-points): 2.1 min on 16 vCPUs (AMD EPYC).", "r²SCAN single point with independent-particle optics (72 atoms, 3×3×3 k-mesh, 1 k-point for the optics, 145 empty bands): 51 s on 16 vCPUs (AMD EPYC).", "Together these used 72 vCPU-minutes."]}}